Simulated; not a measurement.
{"formula": "In4GeSb2Te", "space_group": "I-42m", "property": "pair of antisites", "of": {"defect": "Sb and Te on each other's sites", "charge": 0}, "method": {"name": "r²SCAN+rVV10 supercell, relaxed in a fixed cell", "program": "dft", "known_error": "It wasn't checked against measurement; in our tests larger cells changed it by up to 0.52 eV, and may change it by more where the two atoms aren't neighbours or leave their sites."}, "notes": ["Two nearby atoms of unlike elements, from among Ge, In, Sb and Te, were exchanged in a supercell of 64 atoms that repeats every 12.9 Å, and all atoms were relaxed in the fixed cell.", "Only the neutral defect was calculated, though in a crystal with a gap a charged one may cost less.", "The values leave out spin–orbit coupling.", "The remaining notes are on the crystal's structure and ground state.", "Without spin–orbit coupling, a narrow gap in r²SCAN+rVV10 of a compound of Sb, Te, Hg or Tl can be too wide as well as too narrow.", "With spin–orbit coupling a gap in r²SCAN+rVV10 is usually too narrow, so it needn't be nearer the real one than the gap without."], "structure": {"cell": {"a": 6.442, "c": 12.903}, "sites": [["In", "8i", 0.2283, 0.2283, 0.1225], ["Ge", "2a", 0, 0, 0], ["Sb", "4d", 0, 0.5, 0.25], ["Te", "2b", 0, 0, 0.5]], "relaxed_in": "r²SCAN+rVV10", "starting_structure": "a calculated one from the Materials Project"}, "values": {"energy_to_exchange_two_nearby_atoms_eV": 0.1}, "ground_state": {"method": "r²SCAN+rVV10", "program": "dft", "energy_above_hull_meV_per_atom": 6, "magnetic_order": "none"}, "notes_on_the_results": {"notes": ["The cheapest pair is Sb–Te (4.56 Å), whose exchange takes 0.10 eV.", "The mean distance to the atoms that were nearest to each site goes from 2.82 to 2.93 Å with Te on Sb's site (4 In) and from 2.94 to 2.82 Å with Sb on Te's site (4 In).", "The crystal's gap in r²SCAN+rVV10 is 0.14 eV, and the swap leaves no level deep in it, and no free electrons or holes.", "A learned potential (PET-OMat) gave DFT its first guesses, and found no other low minimum by pushing the atoms around this pair, leaving aside any in which it goes back. Also relaxed: Ge–Sb (4.56 Å), 0.03 eV higher; Ge–Te (4.55 Å), 0.42 eV higher; Ge–In (2.61 Å), 1.12 eV higher. Further pairs were relaxed only with that potential, which puts In–Sb (2.82 Å) and In–Te (2.94 Å) higher, though it can misrank them."]}, "run_times": {"this_property": ["The learned potential PET-OMat, relaxations of a supercell with an antisite pair (64 atoms, 6 defect positions): 25 s on 16 vCPUs (AMD EPYC).", "r²SCAN+rVV10 relaxation in a fixed cell, 5 runs (64 atoms, 9 k-points, 4 steps): 61 to 84 s each on 16 vCPUs (AMD EPYC), summing to 6.0 min.", "r²SCAN+rVV10 single point, 10 runs (64 atoms): from 65 s to 98 s (both of those: 9 k-points, spin-polarised) on 16 vCPUs (AMD EPYC), summing to 14 min.", "r²SCAN+rVV10 single point, 2 runs (8 atoms): 12 s (72 k-points) and 15 s (128 k-points) on 4 vCPUs (AMD EPYC).", "Together these used 5.5 vCPU-hours.", "Its runs, timed or not, include those on the perfect crystal."]}}